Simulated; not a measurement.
{"property": "capture of carriers at a defect's level", "host": "4H-SiC", "formula": "SiC", "space_group": "P6_3mc", "defect": "an interstitial Rh", "symbol": "Rh_i", "level": "(+2/+1)", "series": ["Capture at the levels of Rh_i in 4H-SiC", "Capture at the (+2/+1) level of Rh_i in 4H-SiC, alone and with a neighbouring defect", "Capture at the (+2/+1) level of interstitials in 4H-SiC", "Capture at the (+2/+1) level of interstitial Rh, in several hosts"], "method": "Every value is calculated by DFT, and not measured, in our plane-wave PAW DFT code. Each is under its method's name: the screened hybrid HSE06; DD-r²SCAN, which is r²SCAN with a share of 1/ε∞ = 0.151 of unscreened exact exchange; the middle-range hybrid HISS; or plain r²SCAN, whose gap is too narrow. The cell has 160 sites, on r²SCAN's lattice, with a shifted 2×2×2 k-mesh and smooth cutoffs centred on 390 eV (HSE06 and HISS) and 450 eV (DD-r²SCAN and r²SCAN). Each charge's start came from a search of many sites, shapes and spins in r²SCAN and HSE06. HSE06 relaxed those starts. To find two states that a downhill path joins, one charge's structure is then given the other charge and relaxed. Each method relaxed both states at those spins, and followed each along the line through the minima, with closed shells kept unpolarised. Lower electronic states were searched for at both minima's structures, and not at the other points. The points take a looser SCF tolerance than the default, which moved a test's energy by under 0.2 meV. Where the carrier leaves its orbital on the defect, the difference of the two curves is extended as a straight line. Levels have Kumagai and Oba's correction (Phys. Rev. B 89, 195205), and count from that method's own band edges. The ions beyond the cell are added, as a second vibration that a point charge displaces, to the relaxation energies, Huang–Rhys factors, light, barriers and cross-sections. Cross-sections follow Alkauskas, Yan and Van de Walle (Phys. Rev. B 90, 075202), on each method's anharmonic curves. All take HSE06's electron–phonon coupling with the bands within 26 meV of the edge, uncorrected for the cell's charge, and a point charge's Sommerfeld factor at HSE06's harmonic mean mass. That analysis is by our own code. There is no spin–orbit coupling, dispersion term, vibrational entropy or narrowing of the gap by vibrations.", "lab_check": {"result": "This kind missed most of the marks that were set before it was compared with measurements. Only its levels passed. The figures are HSE06's, mostly for Si, Ge and GaN, and no gate oxide or silicon nitride was checked.", "levels": "Passed in HSE06 and DD-r²SCAN, and missed in the other two. 55 of 57 were found, and missed by 0.13 eV on average (10% of the gap), and by up to 0.67. DD-r²SCAN's missed by 0.13, HISS's by 0.18 and r²SCAN's by 0.28. Differences within a host missed by 0.14 eV, which is 90% of their mean size, though those over 0.2 eV had the right sign in 93% of pairs. The only three in oxides (Ga₂O₃ and ZnO) were all about 0.4 eV too shallow (34 to 71% of their depth). HSE06's gaps of GaN and AlN are 8% too narrow, and the other hybrids' 5 to 16% too wide. Oxides' gaps may be further off.", "relaxation_energies": "Missed. 20 were too large by 0.17 eV on average (53% of the measured mean), as an offset and not a factor, and the other hybrids' were larger still. In GaN about 0.07 eV of that comes from how the measured ones are defined. Changes within a host were good to 28%, and those over 0.1 eV had the right sign in 96% of pairs. Ten phonon energies were 37% too low, largely as they leave out the ions beyond the cell.", "light": "Missed. All 16 energies were too low, by 0.45 eV on average (17%; DD-r²SCAN's missed by 12% and HISS's by 11%) and by up to 1.3 in ZnO, though changes over 0.2 eV within a host all had the right sign. Ten widths in GaN were within 11% on average, but their order was unreliable.", "cross_sections": "Missed badly. 30 of 44 got a value. The 16 that release under three times their relaxation energy were off by a median factor of 10, and by up to 10⁵. The other 14 were off by a median factor of about 6,000, and by up to 10¹⁰ or more, nearly all too low, as were all 7 at attractive centres.", "barriers": "Missed. The cross-sections' own had a value for only 11, which missed by 0.02 eV on average, or as much as their size. Of the 16 classical barriers on the curves, 8 were under 0.1 eV, and the rest were 0.12 to 2.3 eV. So a high barrier or a small cross-section here doesn't show that the real capture is slow."}, "known_error": "A random sample, of 69 levels of 25 defects, was repeated in HSE06 in a cell about twice as large, at one k-point. In gaps over 2 eV the levels moved by 0.3% of the gap on average, the relaxation energies by 1.5% of their mean and the barriers by 5% of theirs. In narrower gaps those were 1.3%, 7% and 27%, the last mostly in a few cases. Cross-sections typically moved under twofold, but at worst by over 10⁵ (in Ge). By the later, fuller set of those repeats, about one in nine distances between the minima, and one in seven Huang–Rhys factors, moved by 10% or more. Searching 26 crossings in all coordinates changed their barriers by about 20% of their mean, and lowered 5 by over 0.1 eV. In a small cell, VASP's HSE06 repeated 172 sums of the two relaxation energies to 0.3% of their mean in the wider gaps, and to 0.5% in the narrower. In one more it ended in another electronic state, and was 55% higher. A barrier that rests on an extended curve is rough. Searching 47 defects again, with three times the random moves, found a state that was over 0.1 eV lower at 5 of their 154 stable charges (3%), all in oxides.", "definitions": "Q is the mass-weighted distance along the straight line from the higher charge's minimum (x = 0) to the lower's (x = 1). A charge's relaxation energy is its energy at the other's structure above its own minimum. Its phonon energy is from the cell's curvature along Q about that minimum, and its Huang–Rhys factor counts the phonons in its relaxation. A barrier on the curves is the least classical energy at which the two states meet, with the carrier at its band's edge. Tunnelling or a crossing off the line can make a real activation energy far lower, and a repulsive centre's field adds to it. Marcus's is (released − λ)²/4λ, for the mean relaxation energy λ, where the two are within twofold. A capture is inverted if it releases more than the final charge's relaxation energy. Light's energies are vertical ones, between the level and that band's edge. They're given where they lie in the gap and both charges keep the carrier on the defect, and don't show that it glows. A width is at half height, for a Gaussian. It takes one vibration along the line for all those in the cell, and so is narrower than they would give wherever soft and stiff ones both take part. A cross-section is for direct capture by many phonons alone, into one final structure, and is the coefficient over √(3kT/m), with the density-of-states mass. It leaves out capture through excited or hydrogen-like states, other vibrations, Auger capture and light, so a real one can be far larger. The carrier is taken to be in its band, though many oxides trap holes by themselves. A host's atom between the sites, with an empty site beside it, has sometimes just swung aside by about 1 Å, with its bonds whole. A small v is a vacancy.", "notes_with_values_in_HSE06_unless_they_name_another_method": ["Some of these results are doubtful; see the notes after them."], "band_gap_eV": {"HSE06": 3.14, "DD-r²SCAN": 3.5, "HISS": 3.68, "r²SCAN": 2.61}, "level_above_valence_band_eV": {"HSE06": 1.12, "DD-r²SCAN": 1.18, "HISS": 1.32, "r²SCAN": 0.77}, "distance_between_the_minima_u½Å": {"HSE06": 1.2, "DD-r²SCAN": 1.19, "HISS": 1.19, "r²SCAN": 1.18}, "longest_move_of_an_atom_Å": {"HSE06": 0.08, "DD-r²SCAN": 0.08, "HISS": 0.08, "r²SCAN": 0.08}, "part_of_each_relaxation_energy_from_ions_beyond_the_cell_eV": 0.09, "states": [{"charge": 2, "net_spin_μB": 1, "structure_in_HSE06": "One Rh lies between the sites, with 6 C at 2.16 to 2.32 Å and 6 Si at 2.16 to 2.65 Å. Only an atom's twelve nearest neighbours are counted, and others may be as near as the last.", "relaxation_energy_eV": {"HSE06": 0.46, "DD-r²SCAN": 0.46, "HISS": 0.51, "r²SCAN": 0.4}, "phonon_energy_meV": {"HSE06": 47, "DD-r²SCAN": 48, "HISS": 51, "r²SCAN": 45}, "Huang_Rhys_factor": {"HSE06": 8.5, "DD-r²SCAN": 8.4, "HISS": 9.0, "r²SCAN": 7.7}}, {"charge": 1, "net_spin_μB": 2, "structure_in_HSE06": "One Rh lies between the sites, with 6 Si at 2.17 to 2.58 Å and 6 C at 2.18 to 2.32 Å. Only an atom's twelve nearest neighbours are counted, and others may be as near as the last.", "relaxation_energy_eV": {"HSE06": 0.42, "DD-r²SCAN": 0.43, "HISS": 0.47, "r²SCAN": 0.37}, "phonon_energy_meV": {"HSE06": 44, "DD-r²SCAN": 45, "HISS": 48, "r²SCAN": 41}, "Huang_Rhys_factor": {"HSE06": 8.2, "DD-r²SCAN": 8.3, "HISS": 8.8, "r²SCAN": 7.6}}], "electron_capture": {"reaction": "Rh_i(+2) + e⁻ → Rh_i(+1)", "centre": "attractive", "energy_released_eV": {"HSE06": 2.02, "DD-r²SCAN": 2.32, "HISS": 2.36, "r²SCAN": 1.84}, "barrier_rests_on_an_extended_curve_in": "DD-r²SCAN and HISS", "barrier_on_the_curves_eV": {"HSE06": "not found, as too few points count", "DD-r²SCAN": "over 2.5", "HISS": "over 2.5", "r²SCAN": "not found, as too few points count"}, "Marcus's_barrier_eV": {"HSE06": 1.43, "DD-r²SCAN": 2.01, "HISS": 1.78, "r²SCAN": 1.36}, "emitted_light_eV": {"HSE06": 1.6, "DD-r²SCAN": 1.9, "HISS": 1.89, "r²SCAN": 1.47}, "its_width_at_0_K_eV": {"HSE06": 0.36, "DD-r²SCAN": 0.37, "HISS": 0.39, "r²SCAN": 0.34}, "absorbed_light_that_frees_the_carrier_eV": {"HSE06": 2.47, "DD-r²SCAN": 2.78, "HISS": 2.87, "r²SCAN": 2.24}, "doubts_on_the_cross_section": "An attractive centre often captures much faster through its hydrogen-like states.", "direct_multiphonon_cross_section_at_300_K_cm²": {"DD-r²SCAN": "under 1e-24", "HISS": "under 1e-24"}, "in_HSE06": {"coupling_eV_per_u½Å": 0.13, "coupling_taken_at": "Rh_i(+2)", "Sommerfeld_factor_at_300_K": 19.0}}, "hole_capture": {"reaction": "Rh_i(+1) + h⁺ → Rh_i(+2)", "centre": "repulsive", "energy_released_eV": {"HSE06": 1.12, "DD-r²SCAN": 1.18, "HISS": 1.32, "r²SCAN": 0.77}, "barrier_rests_on_an_extended_curve_in": "HSE06, DD-r²SCAN, HISS and r²SCAN", "barrier_on_the_curves_eV": {"r²SCAN": 0.08}, "Marcus's_barrier_eV": {"HSE06": 0.27, "DD-r²SCAN": 0.31, "HISS": 0.35, "r²SCAN": 0.09}, "emitted_light_eV": {"HSE06": 0.67, "DD-r²SCAN": 0.72, "HISS": 0.81, "r²SCAN": 0.37}, "absorbed_light_that_frees_the_carrier_eV": {"HSE06": 1.54, "DD-r²SCAN": 1.6, "HISS": 1.79, "r²SCAN": 1.14}, "direct_multiphonon_cross_section_at_300_K_cm²": {"HSE06": 8.8e-20, "DD-r²SCAN": 4.9e-20, "HISS": 2.3e-20, "r²SCAN": 1.5e-18}, "its_range_among_the_hybrids_in_decades": 0.6, "in_HSE06": {"coupling_eV_per_u½Å": 0.019, "coupling_taken_at": "Rh_i(+2)", "Sommerfeld_factor_at_300_K": 0.0028, "coefficient_at_300_K_cm³_per_s": 8e-13, "cross_section_cm²": {"150 K": 8e-21, "450 K": 3.8e-19}, "its_activation_energy_near_300_K_eV": 0.09}}, "agreement_between_methods": {"the_level_lies": {"in the gap's lower half": "HSE06, DD-r²SCAN, HISS and r²SCAN"}, "the_lower_barrier_on_the_curves_is": {"the hole's": "DD-r²SCAN and HISS"}, "the_electron's_capture_is": {"inverted": "HSE06, DD-r²SCAN, HISS and r²SCAN"}, "the_hole's_capture_is": {"inverted": "HSE06, DD-r²SCAN, HISS and r²SCAN"}, "range_of_λ_among_the_hybrids_as_percent_of_its_mean": 12}, "atoms_in_HSE06": {"orbital_that_takes_the_carrier": "By Löwdin's projections at x = 0.5 and one k-point, which can make like atoms differ, it has 39% on Rh1 (mostly d), 7% on C4 (mostly p) and 7% on C3 (mostly p), and 4% on the half of the atoms that is furthest from the defect.", "bonds_and_near_distances_that_change_most_Å_from_+2_to_+1": ["C4–Rh1 2.206 → 2.324", "C3–Rh1 2.203 → 2.319", "Si6–Rh1 2.654 → 2.570", "Si5–Rh1 2.629 → 2.575", "Si4–Rh1 2.623 → 2.570", "Si7–C1 1.900 → 1.847"], "columns": "atom | place at x = 0, in Å from the defect's middle | move to x = 1, in Å | moments at x = 0 and 1, in μB | Bader charges likewise", "nearest_atoms": ["Rh1 | 0.00 0.00 0.00 | 0.00 0.02 0.07 | 0.51 1.06 | -0.06 -0.22", "C1 | 1.54 0.92 1.20 | 0.06 0.03 0.03 | 0.01 0.04 | -2.61 -2.67", "Si1 | -0.01 -2.02 -0.76 | 0.00 0.05 -0.03 | 0.02 0.05 | 2.78 2.75", "C2 | -1.54 0.91 1.21 | -0.06 0.03 0.03 | 0.01 0.04 | -2.61 -2.67", "Si2 | -1.72 1.05 -0.80 | -0.01 -0.05 0.01 | 0.02 0.05 | 2.78 2.75", "Si3 | 1.72 1.06 -0.81 | 0.01 -0.05 0.01 | 0.03 0.05 | 2.77 2.75", "C3 | 1.53 -0.87 -1.32 | 0.04 -0.03 -0.04 | 0.01 0.08 | -2.52 -2.63", "C4 | -1.54 -0.87 -1.32 | -0.04 -0.02 -0.04 | 0.01 0.08 | -2.53 -2.64", "C5 | 0.00 -1.84 1.24 | 0.00 0.01 0.00 | 0.06 0.04 | -2.67 -2.67", "C6 | 0.00 1.87 -1.38 | 0.00 -0.03 0.01 | 0.09 0.08 | -2.62 -2.63", "Si4 | 1.58 -0.92 1.88 | 0.01 0.02 -0.01 | 0.01 0.01 | 2.84 2.83", "Si5 | -1.59 -0.92 1.88 | -0.01 0.02 -0.01 | 0.01 0.01 | 2.84 2.83", "Si6 | 0.00 1.87 1.88 | 0.00 -0.01 -0.01 | 0.01 0.01 | 2.85 2.83", "Si7 | 3.10 1.81 1.81 | 0.01 0.01 0.01 | 0.01 0.03 | 2.87 2.88"]}, "curves_in_HSE06": {"columns": "x | Q in u½Å | the cell's energy in eV above its own minimum, of Rh_i(+2) | of Rh_i(+1). Brackets mark a point that the curve leaves out, as one charge's electrons are changing their state there or before it, and a dash one that wasn't obtained.", "points": ["-2.44 | -2.93 | 2.614 | (3.833)", "-1.82 | -2.19 | 1.412 | 2.540", "-1.22 | -1.46 | 0.611 | 1.571", "-0.60 | -0.73 | 0.147 | 0.833", "0.00 | 0.00 | 0.000 | 0.327", "0.25 | 0.30 | 0.024 | 0.184", "0.50 | 0.60 | 0.095 | 0.082", "0.75 | 0.90 | 0.211 | 0.021", "1.00 | 1.20 | (0.367) | 0.000", "1.65 | 1.99 | (0.718) | 0.141", "2.35 | 2.82 | – | 0.599", "3.06 | 3.68 | – | 1.398", "3.82 | 4.59 | – | 2.595"]}, "host_crystal": {"primitive_cell_Å": ["3.0779 0.0000 0.0000", "-1.5390 2.6655 0.0000", "0.0000 0.0000 10.0772"], "supercell_matrix": [[0, 4, 0], [2, -1, -1], [-5, -2, 0]], "nearest_image_Å": 12.3, "means_over_directions_in_r²SCAN": {"optical_permittivity": 6.64, "static_permittivity": 10.0, "mean_longitudinal_optical_phonon_meV": 121}, "masses_of_one_band_and_valley_in_HSE06": {"electron": {"density_of_states": 0.35, "harmonic_mean": 0.34}, "hole": {"density_of_states": 1.6, "harmonic_mean": 0.68}}}, "notes_on_the_results": {"notes_with_values_in_HSE06_unless_they_name_another_method": ["In the search for starts Rh_i(+1) had another spin within 0.1 eV, so its spin is undecided.", "In HSE06, DD-r²SCAN, HISS and r²SCAN the carrier changes its orbital on the defect between the minima. The curves keep to one orbital, so barriers beyond that change are less sure."]}, "run_times": ["HSE06 relaxation and search for lower electronic states in our DFT code, 3 runs (161 atoms): 23 to 38 s each on one H100.", "HSE06 in our DFT code: both charges' relaxations, the points of both curves, and the searches for lower electronic states (161 atoms): 215 s on one H100.", "HSE06 relaxation of the perfect supercell, and band edges in the primitive cell, in our DFT code (160 atoms): 12 s on one H200.", "HSE06 electron–phonon couplings with the band edges in our DFT code (161 atoms): 75 s on one H100.", "DD-r²SCAN in our DFT code: both charges' relaxations, the points of both curves, and the searches for lower electronic states (161 atoms): 279 s on one H100.", "DD-r²SCAN relaxation of the perfect supercell, and band edges in the primitive cell, in our DFT code (160 atoms): 13 s on one H200.", "HISS in our DFT code: both charges' relaxations, the points of both curves, and the searches for lower electronic states (161 atoms): 248 s on one H100.", "HISS relaxation of the perfect supercell, and band edges in the primitive cell, in our DFT code (160 atoms): 33 s on one H200.", "r²SCAN in our DFT code: both charges' relaxations, the points of both curves, and the searches for lower electronic states (161 atoms): 1,286 s on 32 vCPUs (AMD EPYC 9755).", "r²SCAN relaxation of the perfect supercell, and band edges in the primitive cell, in our DFT code (160 atoms): 23 s on 32 vCPUs (AMD EPYC)."]}